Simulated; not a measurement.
{"formula": "SrAg2GeSeS3", "space_group": "P1", "property": "dielectric response", "method": {"name": "r²SCAN perturbation theory, at 0 K", "program": "dft", "known_error": "In our tests against measurements, in r²SCAN, electronic permittivities over 5, in transition metals' compounds, were typically 16% too high (12 crystals), and static ones under 20 in those compounds were 13% off (10, mostly measured at room temperature)."}, "notes": ["In our tests on crystals that have gaps under 1.5 eV and no Pb or Bi, the electronic permittivity was up to 40% off.", "The indices and the reflectance, at normal incidence, hold well below the gap and above the vibrations, and the polarisability is by Clausius and Mossotti's relation. A single permittivity is a mean over directions, and the single index and the reflectance follow from the mean electronic permittivity. The principal indices are listed lowest first, and the birefringence is their spread.", "Tensors have x along a and y in the plane of a and b, and a Born tensor is that of the atom at its site's listed position, with a row for each direction of the field. An element's sites are numbered in the structure's order.", "The listed frequencies are harmonic, at Γ and transverse, with each degenerate set given once. Stability away from Γ wasn't calculated.", "The static permittivity is for a cell that keeps its shape, so it leaves out any part from a piezoelectric strain.", "The remaining notes are on the crystal's structure and ground state.", "r²SCAN puts Cu's and Ag's filled d levels too high, so such a compound's gap is typically 0.6 to 1.1 eV too narrow, and can close."], "caution": "Some of these results are doubtful; see the notes after them.", "values": {"static_permittivity": 13.7, "electronic_permittivity": 6.34, "ionic_permittivity": 7.39, "refractive_index": 2.52, "principal_refractive_indices": [2.369, 2.548, 2.629], "birefringence": 0.261, "reflectance_below_the_gap": 0.186, "electronic_polarisability_Å3_per_formula_unit": 28.6, "static_permittivity_tensor": [[13.1, -2.2, -0.7], [-2.2, 13.1, 2.1], [-0.7, 2.1, 15.0]], "electronic_permittivity_tensor": [[6.19, -0.52, 0.2], [-0.52, 6.08, -0.08], [0.2, -0.08, 6.74]], "born_charges_e": [{"site": "Ag1", "mean": 1.04, "tensor": [[0.94, -0.26, -0.08], [-0.31, 0.73, 0.06], [-0.01, -0.02, 1.43]]}, {"site": "Ag2", "mean": 1.11, "tensor": [[1.1, -0.4, 0.04], [-0.36, 1.05, -0.05], [-0.03, -0.02, 1.17]]}, {"site": "Sr", "mean": 2.72, "tensor": [[2.71, 0.2, -0.19], [0.21, 2.82, 0.09], [-0.17, 0.08, 2.62]]}, {"site": "Ge", "mean": 2.8, "tensor": [[2.78, 0.18, 0.22], [0.16, 2.85, -0.15], [0.22, -0.14, 2.77]]}, {"site": "Se", "mean": -1.75, "tensor": [[-1.35, -0.12, -0.16], [-0.03, -1.7, 0], [-0.02, -0.16, -2.22]]}, {"site": "S1", "mean": -1.99, "tensor": [[-2.51, 0.19, 0.21], [0.23, -1.79, 0.04], [-0.07, 0.13, -1.67]]}, {"site": "S2", "mean": -1.99, "tensor": [[-1.91, 0.39, -0.12], [0.33, -2.43, -0.26], [-0.19, -0.07, -1.62]]}, {"site": "S3", "mean": -1.93, "tensor": [[-1.75, -0.17, 0.08], [-0.23, -1.53, 0.27], [0.27, 0.2, -2.49]]}], "infrared_active_frequencies_cm-1": [46, 51, 54, 57, 62, 77, 91, 105, 120, 136, 153, 161, 172, 193, 222, 251, 262, 263, 361, 379, 385], "permittivity_that_each_adds": [0.42, 0.39, 0.12, 0.09, 0.62, 2.4, 0.01, 0.76, 0.78, 0.09, 0.06, 0.08, 0.06, 0.37, 0.05, 0.38, 0.07, 0.18, 0.08, 0.19, 0.19], "other_optical_frequencies_cm-1": [], "highest_polar_longitudinal_frequency_cm-1": 403}, "structure": {"cell": {"a": 6.221, "b": 6.255, "c": 6.255, "alpha": 111.7, "beta": 113.12, "gamma": 103.1}, "sites": [["Ag", "1a", 0, 0, 0], ["Ag", "1a", 0.4048, 0.375, -0.0014], ["Sr", "1a", 0.205, 0.6921, 0.4932], ["Ge", "1a", 0.718, 0.2068, 0.5087], ["Se", "1a", 0.354, 0.8391, 0.1128], ["S", "1a", 0.0684, 0.1817, 0.5084], ["S", "1a", 0.6867, 0.5501, 0.4977], ["S", "1a", 0.7314, 0.22, 0.8741]], "relaxed_in": "r²SCAN", "starting_structure": "a calculated one from the Open Quantum Materials Database"}, "ground_state": {"method": "r²SCAN", "program": "dft", "energy_above_hull_meV_per_atom": 5, "magnetic_order": "none"}, "notes_on_the_results": {"notes": ["The k-mesh may be coarse for the vibrations. It wasn't refined further, since a small error in their forces would change the static permittivity by under 4%.", "The least direct gap is only 0.85 eV in r²SCAN, whose gaps are usually too narrow, so the electronic permittivity and the figures that grow with it may be too large. In our tests r²SCAN's ε∞ was 7% above measurement in GaAs, but 29% in Cu₂O, whose band edge has d states.", "Of the 7.39 that the ions add to the mean permittivity, 2.40 comes from the vibration at 77 cm⁻¹ (kinetic energy 52% Sr, 15% Ag, 13% Ge and 12% S), 0.78 from that at 120 cm⁻¹ (62% Sr, 19% Se and 10% Ge) and 0.76 from that at 105 cm⁻¹ (39% S, 21% Sr, 17% Se and 14% Ge). The lowest vibration that adds 0.1 or more is at 46 cm⁻¹ (56% Ag, 18% Se and 16% Sr), and adds 0.42. The polar vibrations' mean frequency, weighted by what each adds and taken over inverse squares, is 80 cm⁻¹.", "The lowest optical vibration's kinetic energy is 56% Ag, 18% Se and 16% Sr, and the highest one's 70% S and 30% Ge."]}, "run_times": {"this_property": ["r²SCAN DFPT Γ-point phonons, permittivity and Born charges with their ground state (8 atoms, 5×5×5 k-mesh, 7×7×7 k-mesh for the density and further k-points of its own for the field's response): 4.5 min on 16 vCPUs (Intel Xeon)."]}}